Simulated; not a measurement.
{"formula": "HfMn12", "space_group": "C2", "property": "plasma frequency and Fermi velocity", "method": {"name": "r²SCAN", "program": "The DFT code and BoltzTraP2 26.3.1", "known_error": "In our tests on 28 metals, its plasma frequencies missed the measured ones by 13% in the median and were mostly too high, most of all in the magnets Fe and FeSn, at 1.7 and 2.6 times the measured."}, "notes": ["BoltzTraP2 interpolated the bands from 1540 irreducible k-points. The sums over the Fermi surface are at 300 K, without spin–orbit coupling. The plasma frequency is Drude's, unscreened. All electrons are taken to have one mean free path λ, which isn't calculated. Correlations that make electrons heavier are left out.", "These are the figures of the magnetic order that is given, and can change much with that order.", "The remaining notes are on the crystal's structure and ground state.", "A non-collinear magnetic order, of which none was calculated, may be lower.", "r²SCAN can give a metal moments that are too large, or that the real one lacks, and can choose the wrong order.", "r²SCAN's large moments on Mn made several metals' volumes over 5% too large in our tests."], "caution": "The crystal's structure or ground state is in some doubt; see the notes after the results.", "values": {"plasma_frequency_eV": 1.16, "rms_fermi_velocity_1e5_m_per_s": 1.29, "resistivity_times_mean_free_path_1e-16_ohm_m2": 53.8, "lowest_plasma_frequency_eV": 1.11, "highest_plasma_frequency_eV": 1.27, "resistivity_times_mean_free_path_along_best_axis_1e-16_ohm_m2": 41.4, "resistivity_times_mean_free_path_along_worst_axis_1e-16_ohm_m2": 65.3}, "structure": {"cell": {"a": 12.37, "b": 4.912, "c": 8.822, "beta": 134.24}, "sites": [["Hf", "2a", 0, 0, 0], ["Mn", "4c", 0.001, 0.5056, 0.2055], ["Mn", "4c", 0.0023, 0.0097, 0.3563], ["Mn", "4c", 0.1439, 0.5364, 0.6447], ["Mn", "4c", 0.216, 0.5423, 0.2176], ["Mn", "4c", 0.2436, 0.8243, 0.9982], ["Mn", "4c", 0.2455, 0.7807, 0.4955]], "relaxed_in": "r²SCAN", "starting_structure": "a calculated one from the Alexandria database"}, "ground_state": {"method": "r²SCAN", "program": "dft", "energy_above_hull_meV_per_atom": 70, "magnetic_order": "antiferromagnetic", "kind_of_order_is_decided_in_this_method": false}, "notes_on_the_results": {"notes": ["The plasma frequency is 1.27 eV normal to the ab plane, 1.11 along b and 1.11 along a, with a root mean square of 1.16. On their own k-mesh, these sums have 0.46 states per eV and atom at the Fermi level.", "The resistivity times λ is 41.4 × 10⁻¹⁶ Ω m² at 14° from the normal to the ab plane, 61.6 at 14° from a and 65.3 along b, with a harmonic mean of 53.8.", "The remaining notes are on the crystal's structure and ground state.", "The crystal's relaxation began in space group I4/mmm with 13 atoms in the primitive cell, and didn't keep that symmetry.", "The magnetic order is undecided, since the lowest states are too close to rank with confidence."]}, "run_times": {"this_property": ["r²SCAN single point with band energies, 9 runs (13 atoms, 500 k-points, spin-polarised): from 1.9 min (bands at 196 k-points) to 2.9 min (bands at 304 k-points) on 16 vCPUs (AMD EPYC), summing to 23 min.", "BoltzTraP2, band interpolation and Boltzmann transport, 3 runs (13 atoms, 16 bands): from 7 s (196 irreducible k-points) to 15 s (1,540 irreducible k-points) on 4 vCPUs (AMD EPYC), summing to 30 s.", "Together these used 6.1 vCPU-hours."]}}